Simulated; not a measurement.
{"formula": "GeSi", "space_group": "F-43m", "property": "point defect", "of": {"defect": "Ni on Si's site"}, "method": {"name": "HSE06 supercell at one k-point, with the atoms relaxed from where r²SCAN left them after a search in PBEsol, and corrected for its size, with r²SCAN's changes of energy in a larger supercell of 128 atoms", "program": "VASP 6.6.1, with our DFT code for the band gap and the permittivities, our DFT code for the step to the valence-band top, and pydefect 0.10.1 for the correction", "known_error": "Twelve levels of V to Ni in five semiconductors, none an oxide or halide, lay 0.2 eV too near the valence band on average and up to 0.75; those tests had no larger supercell and no relaxation in the hybrid. This method failed a later check on 3d metals on a host atom's site, though it would have passed without the cases in Ge. It missed 10 of 29 measured levels, and we allowed at most a fifth. With each missed one put at a band edge, it was off by 22% of the gap on average, and a guess of mid-gap by 22%. That leaves out 16 more, which it hadn't settled or hadn't been run for. Of the 14 in hosts other than Ge it missed 1, and was off by 9%, against that guess's 22%. Any check of this hybrid's levels against measurement, here or in the notes, used r²SCAN's step from the supercell's highest filled level to the valence-band top. None was repeated with the hybrid's own step, which is used here. That step is calculated in our DFT code, and is taken to be the same in VASP."}, "notes": ["Only the nearest neighbours are listed, so longer bonds may be left out."], "caution": "Some of these results are doubtful; see the notes after them.", "structure": {"cell": {"a": 5.545}, "sites": [["Ge", "4a", 0, 0, 0], ["Si", "4c", 0.25, 0.25, 0.25]], "relaxed_in": "r²SCAN", "starting_structure": "a calculated one from the Materials Project"}, "values": {"host_band_gap_eV": 1.1, "stable_charges": [0, -1], "further_charges_may_be_stable": true, "transition_levels": [{"charges": "0/-1", "above_valence_band_eV": 0.46, "below_conduction_band_eV": 0.64}], "capture_of_a_carrier": {"charge_before": 0, "captures": "electron", "zero_phonon_line_eV": 0.64, "relaxation_energy_eV": 0.18, "mean_phonon_energy_meV": 28, "huang_rhys_factor": null, "classical_barrier_to_nonradiative_capture_eV": null, "emission_peak_if_radiative_eV": 0.46, "emission_width_at_300_K_eV": 0.24}}, "ground_state": {"method": "r²SCAN", "program": "our DFT code", "energy_above_hull_meV_per_atom": 13, "magnetic_order": "none"}, "notes_on_the_results": {"notes": ["Charges from 0 to −4 were calculated, in a supercell of 54 atoms whose images lie 11.8 Å apart. There, at one mean-value k-point, away from Γ, VASP relaxed 26 defect structures with PBEsol, and then, with r²SCAN, the best at each charge that the defect held. A relaxation stops, often at its first step in the second functional, once it is predicted to gain under 4 meV more in the first or 8 meV in the second, and that gain is counted. One that runs out of steps may have up to 50 meV left. The size correction (after Kumagai and Oba) uses a static permittivity of 13.0.", "VASP then relaxed the perfect cell and five of the defect's structures in HSE06, on the same lattice. The perfect cell's atoms hardly moved. The valence-band top is the perfect cell's highest level, moved by HSE06's own step from its k-point to the true top, and the gap of 1.1 eV is HSE06's by our DFT code. The step from the perfect cell's highest filled level to the valence-band top is 0.26 eV, by two HSE06 runs in our DFT code on r²SCAN's structures: the perfect supercell at its one k-point, and the crystal's own cell on a k-mesh. Having only one k-point shifts that level, usually downwards through the exact exchange, and counting the step from it cancels that error.", "With r²SCAN, VASP also relaxed the states that are stable or nearly so in a larger supercell, of 128 atoms whose images lie 15.7 Å apart, and corrected them likewise. That changed their energies by +0.16 eV at 0, +0.19 eV at −1, +0.20 eV at −2 and +0.04 eV at −3. HSE06 wasn't run in that cell, and its energies at those charges are given the same changes.", "As the Fermi level rises through the gap, the defect's charge goes from 0 to −1. (0/−1) lies 0.46 eV above the valence-band top and 0.64 eV below the conduction-band bottom. No positive state was found to be stable in the gap.", "Counting from the valence-band top, the study from r²SCAN's energies, in the same gap, has (0/−1) at 0.59 eV; (−1/−2) at 1.07 eV.", "At a charge of −1, with one unpaired electron and 80% of the atoms' spin on one Ni, it has 4 Ge at 2.27 to 2.33 Å, where Si had 4 Ge at 2.40 Å. At a charge of 0, it has 4 Ge at 2.27 to 2.36 Å, where Si had 4 Ge at 2.40 Å.", "The defect's own relaxation in HSE06 gained 0.02 eV at 0, 0.03 eV at −1, 0.01 eV at −2, 0.03 eV at −3 and 0.03 eV at −4.", "At a charge of 0 the defect can capture an electron from the conduction-band bottom, which frees 0.64 eV. The atoms then move, by 2.7 amu^½ Å in mass-weighted distance, and give 0.18 eV to phonons, so the emission peaks at 0.46 eV. By the forces that set off that motion, the phonons' mean energy is 28 meV. That makes the band 0.17 eV wide at half its height in the cold, and 0.24 eV at 300 K. The classical barrier to capture and the Huang–Rhys factor are too sensitive to the small forces that were left on the initial structure to be given. Any error in HSE06's gap passes into these energies. Stiff modes rule the phonons' mean energy, so a Huang–Rhys factor made from it would be a lower bound. This isn't the light of a transition within Ni's own d or f shells, which wasn't calculated. In our one test, HSE06 put the emission of C in GaN 0.6 eV too low.", "Where Ni has a partly filled d or f shell, its levels are less sure, since its starting structures and spins come from semilocal functionals, and a hybrid too can misplace such a shell. No run was made at a positive charge, since the search stops where PBEsol shows no level of the defect's own for more holes, so such a state isn't ruled out.", "In r²SCAN another spin lay about as low at a charge of 0 and −2. The hybrid may not have been run with that spin, so such a charge may be more stable than it seems here.", "Another form of this crystal is 5 meV per atom lower, so this one may be unstable to a distortion that this supercell can't hold.", "The remaining notes are on the crystal's structure and ground state.", "At its size, the gap in r²SCAN is typically 20 to 40% too narrow, by our tests, and can be under half the real one."]}, "run_times": {"this_property": ["Our DFT code, r²SCAN single point (2 atoms, 6×6×6 k-mesh): 2 s on 4 vCPUs (AMD EPYC 9R05).", "Our DFT code, HSE06 single point with band energies (2 atoms, 7×7×7 k-mesh, bands at 3 k-points): 6 s on 16 vCPUs (AMD EPYC).", "Our DFT code, r²SCAN single point with band energies (2 atoms, 432 k-points, bands at 4 k-points): 3 s on 4 vCPUs (Intel Xeon 6975P-C).", "Our DFT code, r²SCAN DFPT Γ-point phonons, permittivity and Born charges with their ground state (2 atoms, 7×7×7 k-mesh, 10×10×10 k-mesh for the density and further k-points of its own for the field's response): 12 s on 4 vCPUs (Intel Xeon 6975P-C).", "pydefect, finite-size charge corrections, 36 runs: 2 to 3 s each on 4 vCPUs, summing to 82 s.", "Our DFT code, HSE06 single point of the perfect supercell for the step to the valence-band top (54 atoms, 1 k-point): 18 s on 16 vCPUs (Intel Xeon).", "Our DFT code, HSE06 single point with band edges for the step to the valence-band top (2 atoms, 576 k-points): 9 s on 16 vCPUs (Intel Xeon).", "Its runs, timed or not, include those on the perfect crystal, and the semilocal search for the defect's structures."]}}